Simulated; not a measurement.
{"formula": "BaAlNbO5", "space_group": "C2/c", "property": "point defect", "of": {"defect": "Er on Ba's site"}, "method": {"name": "HSE06 supercell at one k-point, with the atoms held where r²SCAN left them after a search in PBEsol, and corrected for its size, with the 4f electrons of Er held in the core, as many as Er³⁺ has", "program": "VASP 6.6.1, with our DFT code for the band gap and the permittivities, and pydefect 0.10.1 for the correction", "known_error": "This sort of defect wasn't checked systematically, but donors' levels deeper than 0.1 eV were 0.3 eV from measured ones on average, and anion vacancies' 0.5 eV; any level at which the 4f shell of Er gains or loses an electron is missing, and so is any charge that needs one."}, "notes": ["Charges from +1 to −1 were calculated, in a supercell of 80 atoms whose images lie 10.6 Å apart. There, at one mean-value k-point, away from Γ, VASP relaxed ten defect structures with PBEsol, and then, with r²SCAN, the best at each charge that the defect held. A relaxation stops, often at its first step in the second functional, once it is predicted to gain under 4 meV more in the first or 8 meV in the second, and that gain is counted. One that runs out of steps may have up to 50 meV left. The size correction (after Kumagai and Oba) uses a static permittivity of 13 to 146 by axis.", "Only the nearest neighbours are listed, so longer bonds may be left out.", "In such a compound of Nb, HSE06's gap may be too wide as well as too narrow, and the levels' depths err with it.", "The remaining notes are on the crystal's structure and ground state.", "In a wide-gap oxide of Ti, V, Nb, Ta, Mo or W, the gap in r²SCAN is typically 0 to 15% below the measured edge of absorption, by our tests."], "caution": "Some of these results are doubtful; see the notes after them.", "values": {"host_band_gap_eV": 4.48, "stable_charges": [1, 0], "further_charges_may_be_stable": true, "transition_levels": [{"charges": "+1/0", "above_valence_band_eV": 3.99, "below_conduction_band_eV": 0.49}]}, "structure": {"cell": {"a": 7.042, "b": 9.358, "c": 7.524, "beta": 114.39}, "sites": [["Ba", "4e", 0, 0.3321, 0.25], ["Al", "4e", 0, 0.6898, 0.25], ["Nb", "4a", 0, 0, 0], ["O", "4e", 0, 0.0556, 0.25], ["O", "8f", 0.0856, 0.1989, 0.605], ["O", "8f", 0.204, 0.4281, 0.8987]], "relaxed_in": "r²SCAN", "starting_structure": "a guess, made by putting other elements into a known structure and scaling its cell"}, "ground_state": {"method": "r²SCAN", "program": "our DFT code", "energy_above_hull_meV_per_atom": 56, "magnetic_order": "none"}, "notes_on_the_results": {"notes": ["VASP then ran HSE06 on two of the defect's structures and on the perfect cell, with the atoms held. Those are the states that were stable in r²SCAN or might become so, and the hybrid hasn't tested any other charge. The valence-band top is the perfect cell's highest level, moved by r²SCAN's step from its k-point to the true top, and the gap of 4.5 eV is HSE06's by our DFT code.", "As the Fermi level rises through the gap, the defect's charge goes from +1 to 0. (+1/0) lies 3.99 eV above the valence-band top and 0.49 eV below the conduction-band bottom. No negative state was found to be stable in the gap (but no starting structure put a second electron into the first one's distortion).", "Counting from the valence-band top, the study from r²SCAN's energies, in the same gap, has (+1/0) at 3.86 eV. That study's energy at a charge of 0 isn't plain r²SCAN's, whose self-interaction tends to spread a carrier. The trapped electron's energy is taken from its orbital, as calculated in the same structure without that carrier.", "At a charge of +1, it has 7 O at 2.27 to 2.50 Å, where Ba had 7 O at 2.59 to 2.78 Å. At a charge of 0, with one unpaired electron and 67% of the atoms' spin on one Nb, it has 7 O at 2.24 to 2.48 Å, where Ba had 7 O at 2.59 to 2.78 Å.", "With self-interaction taken out, the study in r²SCAN traps an electron 0.62 eV from the conduction-band bottom, at a charge of 0. Methods can differ by half an eV or more on such a carrier, even on one structure.", "The 4f electrons of Er are held in the core, so any band edge, level or trapping that they would bring is left out. At a charge of −1 the extra electrons spread widely from each of the search's usual starting structures that settled in PBEsol, whose conduction band lies too low. So four distorted starting structures were relaxed again at a k-point where that band lies 0.07 eV higher. None gave a settled structure with those electrons localised in the gap. A DX centre isn't ruled out."]}, "run_times": {"this_property": ["Our DFT code, r²SCAN single point (16 atoms, 45 k-points): 12 s on 4 vCPUs (Intel Xeon).", "Our DFT code, HSE06 single point with band energies (16 atoms, 24 k-points, bands at 5 k-points): 64 s on 16 vCPUs (Intel Xeon).", "Our DFT code, r²SCAN single point with band energies (16 atoms, 84 k-points, bands at 4 k-points): 24 s on 4 vCPUs (Intel Xeon).", "Our DFT code, r²SCAN DFPT Γ-point phonons, permittivity and Born charges with their ground state (16 atoms, 45 k-points, further k-points of its own for the field's response): 67 s on 16 vCPUs (Intel Xeon).", "Our DFT code, r²SCAN DFPT Γ-point phonons with their ground state (16 atoms, 160 k-points): 63 s on 16 vCPUs (Intel Xeon).", "pydefect, finite-size charge corrections, 17 runs: 2 to 5 s each on 4 vCPUs (AMD EPYC), summing to 51 s.", "Its runs, timed or not, include those on the perfect crystal, and the semilocal search for the defect's structures."]}}